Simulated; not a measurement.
{"formula": "CoSnTeO6", "space_group": "P-31c", "property": "altermagnetism and spin splitting", "method": {"name": "r²SCAN+U (U = 2.3 eV on Co)", "program": "dft", "known_error": "Its classing of a given order agreed with a second analysis for all 137 antiferromagnets in our tests, and r²SCAN overstated the largest splitting by 40% in the one metal that we set against photoemission (Yang et al., arXiv:2405.12575)."}, "notes": ["These values belong to the calculated collinear order, which may well not be the real one, and another order would have others.", "In the calculated order, spins are opposed in all of the Co–Co pairs at 4.46 Å and in none at 5.22 Å. The real crystal's pattern can be another.", "A mean splitting is over a k-mesh with points where symmetry allows no splitting, which in our tests made it typically 5% too low, and can hide most of a small one.", "The remaining notes are on the crystal's structure and ground state.", "In our tests on oxides, the gap in r²SCAN with a U missed measured ones by 0.5 eV on average, and was about as often too wide as too narrow.", "r²SCAN+U can choose the wrong magnetic order, or give one to a crystal that really has none."], "values": {"is_altermagnet": true, "largest_spin_moment_within_a_sphere_μB": 2.68, "wave_type": "g", "mean_splitting_in_the_top_1_eV_of_filled_states_eV": 0.013, "mean_splitting_in_the_bottom_1_eV_of_empty_states_eV": 0.003, "largest_splitting_in_those_filled_states_eV": 0.077, "is_clearly_below_other_sorts_of_order": null, "best_other_order_less_best_altermagnet_meV_per_magnetic_atom": 1.6}, "structure": {"cell": {"a": 5.216, "c": 8.913}, "sites": [["Co", "2b", 0, 0, 0], ["Sn", "2c", "1/3", "2/3", 0.25], ["Te", "2d", "2/3", "1/3", 0.25], ["O", "12i", 0.0189, 0.3603, 0.631]], "relaxed_in": "r²SCAN+U (U = 2.3 eV on Co)", "starting_structure": "a calculated one from the Alexandria database"}, "ground_state": {"method": "r²SCAN+U", "program": "dft", "energy_above_hull_meV_per_atom": 63, "magnetic_order": "antiferromagnetic"}, "notes_on_the_results": {"notes": ["It is an altermagnet, of g-wave type. No translation or inversion takes one spin's atoms to the other's, but a twofold rotation does. So the two spins' bands are split, with a sign that changes across four surfaces through Γ. Of the orders that were searched, the best that isn't an altermagnet lies 1.6 meV per Co higher. That compares the best order of each sort on the structure and k-points of the search's rougher runs, and so leaves out what each gains by relaxing. An order that alternates from cell to cell is no altermagnet. For each of the 3 distinct ways to double the cell, the one that is most like this order was also run, with no atom moved from this order's own relaxed structure. The lowest of those, which alternates across the (101) planes, lies 2.6 meV per Co higher. The energy that is given for the best other order counts the lowest of the doubled cells too.", "The splittings leave out spin–orbit coupling, and are between each band and the same band of the other spin at its k-point. The largest splitting found in the top 1 eV of the filled states is 0.077 eV, between −0.71 and −0.63 eV from the valence top, at a point near k = (0.12, 0, 0.2). Bands are paired in order of energy, which understates a splitting where they cross. Here k is in the reciprocal axes of the conventional cell."]}, "run_times": {"this_property": ["r²SCAN+U single point, 4 runs (spin-polarised): from 13 s (18 atoms, 144 k-points) to 42 s (36 atoms, 72 k-points) on 16 vCPUs (AMD EPYC), summing to 1.7 min."]}}